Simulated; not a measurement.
{"formula": "Cr2ZrTaO8", "space_group": "Cmmm", "property": "phonon spectrum", "method": {"name": "harmonic phonons by finite displacements in r²SCAN+U", "program": "Our DFT code for the forces and phonopy 4.13 for the interpolation, with our own scripts for the force constants and sums", "known_error": "In our tests of r²SCAN, 11 of 136 crystals with a measured structure had an imaginary mode, and in 7 crystals whose lowest mode was at 20i to 73i cm⁻¹, VASP's lay within 9 cm⁻¹ of it."}, "notes": ["The force constants are from frozen waves at 6 distinct wavevectors, on a superlattice that is at least 9 Å across.", "The electrons are smeared by 0.15 eV, which weakens any anomaly that comes from the Fermi surface.", "The zone's boundary is listed only where a wave doubles the cell.", "r²SCAN can invent an imaginary mode in a magnetic metal: in our test it gave a stable ferromagnet (hcp Co) a large one, in two programs.", "The k-points can move a metal's low modes far: in our tests a denser mesh raised one by half in one metal, and made a large imaginary one real in another.", "The dispersion's lines are in the reciprocal axes of the conventional cell, and run from Γ up to the wave that doubles the primitive cell. A point with * is interpolated, which is least sure for the lowest branches, and can make a real mode imaginary. On a superlattice under 10 Å across, a low mode with * can be off by half or more, as one was in our test of HfVGe.", "A negative frequency is an imaginary one.", "Wavevectors q are in the reciprocal axes of the conventional cell.", "The values leave out spin–orbit coupling.", "The remaining notes are on the crystal's structure and ground state.", "r²SCAN+U can choose the wrong magnetic order, or give one to a crystal that really has none."], "caution": "Some of these results are doubtful; see the notes after them.", "structure": {"cell": {"a": 6.554, "b": 6.544, "c": 6.169}, "sites": [["Cr", "4k", 0, 0, 0.2503], ["Zr", "2b", 0.5, 0, 0], ["Ta", "2c", 0.5, 0, 0.5], ["O", "4g", 0.1835, 0, 0], ["O", "4h", 0.1935, 0, 0.5], ["O", "8n", 0, 0.2989, 0.2623]], "relaxed_in": "r²SCAN+U (U = 1 eV on Cr)", "starting_structure": "a calculated one from the Alexandria database"}, "values": {"has_imaginary_modes": true, "most_imaginary_frequency_cm-1": -141, "most_imaginary_at": "Γ", "highest_frequency_cm-1": 816, "optical_frequencies_at_gamma_cm-1": [-141, 49, 133, 149, 208, 234, 254, 266, 282, 293, 314, 324, 330, 333, 333, 355, 370, 382, 387, 391, 421, 427, 436, 444, 500, 506, 508, 576, 593, 626, 627, 736, 814], "frequencies_at_zone_boundary_cm-1": {"q = (0, 0, 1/2)": [-65, -64, 80, 86, 92, 108, 195, 197, 198, 243, 247, 275, 277, 287, 316, 327, 366, 367, 369, 373, 397, 410, 416, 418, 422, 440, 442, 481, 510, 517, 529, 572, 616, 643, 744, 802], "q = (1, 0, 0)": [-41, -24, 82, 85, 95, 166, 189, 240, 248, 259, 265, 270, 300, 310, 319, 321, 333, 342, 362, 363, 364, 399, 401, 410, 415, 461, 490, 504, 523, 526, 531, 578, 612, 623, 736, 800], "q = (1, 0, 1/2)": [22, 82, 98, 101, 205, 205, 220, 224, 234, 259, 264, 274, 279, 281, 292, 293, 293, 340, 402, 405, 406, 410, 413, 431, 451, 468, 481, 482, 482, 482, 523, 575, 610, 622, 734, 794], "q = (1/2, 1/2, 0)": [55, 80, 86, 154, 167, 174, 196, 202, 209, 231, 267, 276, 296, 300, 307, 318, 348, 349, 366, 388, 399, 406, 420, 431, 440, 442, 460, 510, 521, 546, 590, 590, 600, 605, 694, 806], "q = (1/2, 1/2, 1/2)": [76, 123, 137, 142, 150, 192, 220, 226, 227, 235, 271, 286, 307, 312, 319, 324, 333, 338, 346, 349, 401, 418, 435, 450, 452, 458, 471, 493, 533, 543, 580, 588, 597, 605, 703, 790]}, "dispersion_cm-1": {"(ζ, 0, 0)": {"ζ = 0": [-141, 0, 0, 0, 49, 133, 149, 208, 234, 254, 266, 282, 293, 314, 324, 330, 333, 333, 355, 370, 382, 387, 391, 421, 427, 436, 444, 500, 506, 508, 576, 593, 626, 627, 736, 814], "ζ = 1/2*": [-81, 29, 43, 69, 167, 174, 189, 213, 225, 263, 271, 291, 297, 305, 308, 317, 328, 330, 345, 391, 397, 400, 416, 425, 427, 447, 474, 502, 517, 529, 557, 577, 602, 624, 692, 800], "ζ = 1": [-41, -24, 82, 85, 95, 166, 189, 240, 248, 259, 265, 270, 300, 310, 319, 321, 333, 342, 362, 363, 364, 399, 401, 410, 415, 461, 490, 504, 523, 526, 531, 578, 612, 623, 736, 800]}, "(0, ζ, 0)": {"ζ = 0": [-141, 0, 0, 0, 49, 133, 149, 208, 234, 254, 266, 282, 293, 314, 324, 330, 333, 333, 355, 370, 382, 387, 391, 421, 427, 436, 444, 500, 506, 508, 576, 593, 626, 627, 736, 814], "ζ = 1/2*": [35, 58, 84, 114, 151, 177, 179, 207, 228, 237, 257, 281, 299, 309, 313, 316, 339, 360, 362, 370, 375, 390, 412, 416, 426, 440, 457, 510, 524, 534, 572, 590, 607, 628, 743, 814], "ζ = 1": [-41, -24, 82, 85, 95, 166, 189, 240, 248, 259, 265, 270, 300, 310, 319, 321, 333, 342, 362, 363, 364, 399, 401, 410, 415, 461, 490, 504, 523, 526, 531, 578, 612, 623, 736, 800]}, "(0, 0, ζ)": {"ζ = 0": [-141, 0, 0, 0, 49, 133, 149, 208, 234, 254, 266, 282, 293, 314, 324, 330, 333, 333, 355, 370, 382, 387, 391, 421, 427, 436, 444, 500, 506, 508, 576, 593, 626, 627, 736, 814], "ζ = 1/4*": [-136, 46, 56, 68, 119, 152, 158, 169, 192, 249, 254, 291, 297, 305, 337, 339, 340, 354, 359, 372, 374, 380, 414, 416, 423, 441, 460, 486, 490, 509, 572, 574, 618, 639, 741, 807], "ζ = 1/2": [-65, -64, 80, 86, 92, 108, 195, 197, 198, 243, 247, 275, 277, 287, 316, 327, 366, 367, 369, 373, 397, 410, 416, 418, 422, 440, 442, 481, 510, 517, 529, 572, 616, 643, 744, 802]}}, "density_of_states": {"bin_width_cm-1": 50, "percent_of_modes": [1, 5, 5, 5, 10, 8, 14, 9, 12, 6, 7, 5, 5, 0, 2, 1, 1], "percent_imaginary": 0.8}, "mean_frequency_cm-1": null, "zero_point_energy_meV_per_atom": null, "vibrational_entropy_J_per_K_mol_atoms": null, "isochoric_heat_capacity_J_per_K_mol_atoms": null}, "ground_state": {"method": "r²SCAN+U", "program": "our DFT code", "energy_above_hull_meV_per_atom": 71, "magnetic_order": "ferromagnetic"}, "notes_on_the_results": {"notes": ["The imaginary modes weren't calculated again with more k-points, although too few can make one where the bands are steep.", "There are imaginary modes at 3 of the 6 wavevectors that were calculated. The lowest calculated mode is 141i cm⁻¹ at Γ. It has 37% of its kinetic energy on O, 34% on Ta and 29% on Zr, and moves the atoms mostly along a. O moves furthest. So the crystal, as calculated, would distort at 0 K, unless zero-point motion prevents it. Heat can make such a structure stable, which harmonic phonons can't show.", "The sums over the modes don't count as values, since they need every mode to be real. With every imaginary mode, which is 0.8% of all, taken as a real one of the same size, the sums over the zone give a mean frequency of 365 cm⁻¹, a zero-point energy of 67.9 meV per atom, and at 298 K an entropy of 18.3 and a heat capacity of 19.0 J/(K·mol of atoms). The lowest gap in the spectrum runs from 643 to 692 cm⁻¹.", "It's calculated as a metal, without LO–TO splitting, so if the real crystal has a gap, the top of each band of modes may be too low.", "The forces are those of its calculated ferromagnetic order at 0 K.", "The remaining notes are on the crystal's structure and ground state.", "The ground state's Fermi level lies about 0.6 eV below a gap of about 1.0 eV, with 1 hole between them for every 12 atoms.", "The crystal comes out as a metal with its U, which suits insulators: a U favours moments, and an order of charges or orbitals that would open a gap can be missed."]}, "run_times": {"this_property": ["Our DFT code, r²SCAN+U single point, 55 runs (spin-polarised): from 10 s (12 atoms, 512 k-points) to 4.6 min (24 atoms, 256 k-points) on 16 vCPUs, summing to 99 min.", "phonopy, phonon spectrum and thermal properties from given force constants (12 atoms): 2 s on 4 vCPUs (AMD EPYC).", "phonopy, phonon density of states from given force constants (12 atoms): 1 s on 4 vCPUs (AMD EPYC).", "phonopy, phonon dispersion from given force constants (12 atoms): 1 s on 4 vCPUs (AMD EPYC).", "Together these used 26 vCPU-hours."]}}